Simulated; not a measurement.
{"formula": "ZrTa2Nb", "space_group": "P4/mmm", "property": "orbital make-up of the electronic states", "method": {"name": "r²SCAN, with Löwdin's projections of the states", "program": "our DFT code", "known_error": "In our tests on 61 crystals, our DFT code and VASP agreed within 0.05 eV on a centre and 1 point on a share nine times in ten, but another choice of orbitals often changes a share by 10 to 60% of itself, and typically moves a centre by 0.1 eV, or by 0.3 for an early metal's d and 0.7 for a metal's p."}, "notes": ["Our DFT code projects the states on free atoms' orbitals, made orthogonal by Löwdin's method, and our own script averages over energy, so counts and shares are approximate.", "A shell's centre is the mean energy of the middle 80% of its filled states, over all its element's atoms, and its marks are the means around their 10% and 90% points. Its count includes its share of the bonds, so a formally empty shell has one too.", "Energies are from the Fermi level, and states are counted down to −17 eV. A shell may have gaps between its marks, so its centre is a mean and needn't be a level. Weight in a distant band can pull a mark far out, and the centre too.", "Densities of states are of both spins, and are converged to about 5%, except beside narrow peaks and in dips. Those at the Fermi level are averaged over about 0.1 eV, so beside a steep edge they take in its tail.", "The rest of the states lies in shells that aren't named, such as most elements' outer s, or in no orbital, as between the atoms. Most metals' empty p shells aren't projected on, so their neighbours' counts and shares take in part of that weight.", "These states are calculated without spin–orbit coupling, which would split Ta 5d."], "values": {"filled_shells": {"Zr 4d": {"electrons_per_atom": 3.1, "centre_eV": -1.51, "lower_mark_eV": -3.4, "upper_mark_eV": -0.3}, "Ta 5d": {"electrons_per_atom": 3.9, "centre_eV": -1.63, "lower_mark_eV": -3.4, "upper_mark_eV": -0.3}, "Nb 4d": {"electrons_per_atom": 4.4, "centre_eV": -1.86, "lower_mark_eV": -3.6, "upper_mark_eV": -0.4}}, "states_at_the_fermi_level_per_eV_per_atom": 1.37, "mean_states_per_eV_per_atom_in_ranges_from_the_fermi_level": {"−1.5 to 0 eV": 1.45, "−0.3 to 0 eV": 1.36, "0 to 0.3 eV": 1.35, "0 to 1.5 eV": 0.78}, "shares_at_the_fermi_level_percent": {"Ta 5d": 46, "Zr 4d": 22, "Nb 4d": 17, "the rest": 15}, "states_at_the_fermi_level_per_eV_per_atom_of_its_element": {"Zr 4d": 1.18, "Ta 5d": 1.27, "Nb 4d": 0.93}}, "structure": {"cell": {"a": 3.338, "c": 6.935}, "sites": [["Zr", "1a", 0, 0, 0], ["Ta", "2h", 0.5, 0.5, 0.277], ["Nb", "1b", 0, 0, 0.5]], "relaxed_in": "r²SCAN", "starting_structure": "a calculated one from the Alexandria database"}, "ground_state": {"method": "r²SCAN", "program": "our DFT code", "energy_above_hull_meV_per_atom": 98, "magnetic_order": "none"}, "notes_on_the_results": {"notes": ["Within 1.5 eV of the Fermi level the density of states, per eV and atom and averaged over about 0.1 eV, is highest (1.91) at −1.45 eV. It stays above half of that from −1.68 to +0.58 eV, which reaches beyond those 1.5 eV. Within 1.5 eV of the Fermi level it is lowest (0.38) at +1.40 eV."]}, "run_times": {"this_property": ["Our DFT code, r²SCAN single point with density of states (4 atoms, 605 k-points, 4,000-point k-mesh for the density of states): 14 s on 4 vCPUs (AMD EPYC)."]}}